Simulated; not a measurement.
{"fragment": "CH3C(CH)N", "formula": "C3H4N", "face": "Mo(321)", "about": "Part of a network of reactions for the thermal atomic layer deposition of Mo on itself. The slab was cut from the crystal at rev-vdW-DF2's lattice (a = 3.149 Å), and is 8.2 Å thick, with its lowest 45% of atoms held. It has narrow (110) terraces, between close-packed steps. In rev-vdW-DF2's tests of this slab with Cl, CO and an adatom, a finer k-mesh than the energies' moved an energy of adsorption by up to 0.02 eV (0.9%), a wider cell (where the site was the same) by 0.010 eV (0.5%), and more held layers by 0.007 eV (0.4%), where the percentages are of those energies' mean size.", "method": "Plane-wave PAW DFT. rev-vdW-DF2 made the structures and vibrations, from starts that learned potentials proposed, and r²SCAN+rVV10, optB88-vdW and RPBE are single points on those structures. optB88-vdW is close kin to rev-vdW-DF2, so their agreement shows little, and RPBE has no dispersion, so it binds large fragments too weakly. A star marks what is adsorbed. Each fragment is alone in its cell on a clean face, where a film that grows is crowded and rough. Energies are electronic, with no zero-point energy unless they say so. The slab is Mo66, with its lowest 30 atoms held, in a cell of 1.11 nm² by 25 Å, with a dipole correction. Its k-mesh is 2×2 shifted for structures and 3×3 for energies, which are extrapolated from a Gaussian smearing of 0.2 eV. Each energy had a search for lower electronic states. rev-vdW-DF2's also tested for a magnet, and the other methods have spin only where it found one. Free molecules and solids were relaxed in rev-vdW-DF2 too, in cells and meshes of their own, and each method has one cutoff for them and the slab. Atoms count as bonded within 1.22 times the sum of their covalent radii plus 0.1 Å, and hollows of different stacking aren't told apart. Wavenumbers are with the slab held still, so by the reduced mass the stretch of a bond to one of its atoms is too low, by up to about half where that atom is much the lighter.", "search": "The learned potential PET-MAD relaxed 112 starts, which were made by docking it at random sites. It then tried 64 changes to the lowest. Another learned potential relaxed 144 more starts. DFT relaxed 5 of the proposed structures.", "known_errors": ["Against 9 binding energies of H, O and small molecules on Ru, Rh and Ir, derived from measurements, the mean absolute error was 0.33 eV (29% of the mean size) in rev-vdW-DF2, 0.49 (43%) in r²SCAN+rVV10, 0.33 (29%) in optB88-vdW and 0.29 (25%) in RPBE. In rev-vdW-DF2, all of them were too strong. RPBE's error is mostly that of NH₃ and two alkanes, which it binds too weakly or not at all. In rev-vdW-DF2, 7 differences between them of over 0.2 eV (0.61 on average) were 25% off, and 100% had the right sign. So rev-vdW-DF2 missed our pass mark (0.2 eV and 25%, with differences under 50% off and 85% right in sign). Trends between faces are barely tested. No measured case had a halogen, a precursor or a large ligand, or was on Mo or a compound.", "A random 75 early fragments were searched again, about three times as hard and from another seed. In rev-vdW-DF2 that found a state over 0.1 eV lower (3% of a mean formation energy) in 6 of them, by at most 0.8 eV. The larger ones among them had had about 50 to 65 starts on PET-MAD, where later ones have 112."], "first_starts_that_became_something_else_on_PET-MAD": {"CH3C(C)N* + H*": 1}, "formation_energy_eV": {"reaction": "3 CH4(g) + NH3(g) → CH3C(CH)N* + 5.5 H2(g)", "rev-vdW-DF2": 1.01, "r²SCAN+rVV10": 1.3, "optB88-vdW": 0.97, "RPBE": 2.47, "range": "1.50 eV, 104% of their mean size (0.33 eV without RPBE)", "signs": "agree"}, "in_rev-vdW-DF2": {"bonded": "C to 2 Mo; N to 3 Mo", "bonds_to_the_slab_Å": {"C1–Mo(s)": [2.22, 2.25], "N8–Mo(s)": [2.11, 2.12, 2.13]}, "own_bonds_Å": {"C1–H2": 1.1, "C1–C3": 1.4, "C3–C4": 1.5, "C4–H5": 1.1, "C4–H6": 1.1, "C4–H7": 1.1, "C3–N8": 1.38}, "bader_charge_e": -1.35, "bader_charges_e": {"C1": -0.55, "H2": 0.01, "C3": 0.4, "C4": 0.01, "H5": 0.02, "H6": 0.03, "H7": 0.01, "N8": -1.29}, "work_function_eV": {"clean": 4.45, "with_it": 4.14}, "d_band_centre_of_the_bonded_atoms_when_clean_eV": -0.19, "largest_move_of_a_slab_atom_Å": 0.11, "wavenumbers_cm-1": "40 110 182 229 273 311 346 529 545 607 755 896 978 997 1065 1235 1325 1335 1412 1425 2927 2931 2981 3042", "poses_and_their_eV_above_it_on_the_structures_mesh": [["C to 2 Mo; N to 3 Mo", 0.0], ["C to 2 Mo; N to 3 Mo", 0.02], ["C to 2 Mo; C to 1 Mo; N to 4 Mo", 0.14], ["C to 3 Mo; C to 1 Mo; N to 3 Mo", 0.15], ["C to 2 Mo; C to 1 Mo; N to 3 Mo", 0.17]], "structure_Å": "C1 0.00 0.00 1.52; H2 -0.31 -0.30 2.53; C3 0.80 1.15 1.49; C4 1.13 1.94 2.73; H5 2.22 2.09 2.79; H6 0.68 2.94 2.66; H7 0.78 1.45 3.64; N8 1.29 1.65 0.30; Mo(s) -1.72 0.23 0.08; Mo(s) 0.32 -1.62 0.03; Mo(s) 0.29 1.04 -1.47; Mo(s) 1.27 3.52 -0.67; Mo(s) 3.19 1.55 -0.66"}, "run_times": ["a search for a fragment's poses with the learned potential PET-MAD (74 atoms): 329 s on 16 vCPUs (AMD EPYC).", "relaxations with a learned potential, and not DFT (74 atoms): 38 s on one shared H100.", "rev-vdW-DF2 relaxation of a slab, 6 runs (66 to 74 atoms): 29 to 274 s each on 16 vCPUs (AMD EPYC, Intel Xeon).", "rev-vdW-DF2 single point on a slab, with a search for lower electronic states, 3 runs (66 to 74 atoms): 16 to 494 s each on 16 vCPUs (AMD EPYC, Intel Xeon).", "r²SCAN+rVV10 single point on a slab, with a search for lower electronic states, 2 runs (66 to 74 atoms): 117 to 492 s each on 16 vCPUs (AMD EPYC, Intel Xeon).", "optB88-vdW single point on a slab, with a search for lower electronic states, 2 runs (66 to 74 atoms): 36 to 69 s each on 16 vCPUs (AMD EPYC).", "RPBE single point on a slab, with a search for lower electronic states, 2 runs (66 to 74 atoms): 34 to 74 s each on 16 vCPUs (AMD EPYC, Intel Xeon).", "rev-vdW-DF2 force constants of an adsorbate by finite differences in the DFT code, 2 runs (74 atoms): 329 to 594 s each on 16 vCPUs (AMD EPYC, Intel Xeon)."]}